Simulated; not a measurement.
{"series": "Ions by the loss of Me from SiMe3X, in the gas", "what_changes": "the ligand X", "about": "These values are gathered from the members' own records, and the series may have further members that aren't given here. A pair of members is compared in the methods that have both. The methods disagree on it if two put it in opposite orders, each by more than any stated margin, and it's otherwise too close to tell if one is within that margin. Signs are counted likewise. A percentage is null where the mean size is within the margin. Agreement between methods doesn't show that they're right.", "quantities": [{"quantity": "the threshold at 0 K of dissociative attachment, with the electron on what is lost, in eV", "methods_and_checks": ["A threshold is the least energy that an electron has to bring for the parts at rest, with no barrier or resonance calculated, and a negative one means that the step gives out energy. Single points in PySCF, in a triple-zeta basis with diffuse functions (quadruple zeta for CCSD(T)), on ωB97X-D3(BJ) structures, with a shared spin–orbit shift and, unless the value is vertical, zero-point energy. A member may never have been made. Each ion has the lowest form that any start reached. Other isomers weren't searched for, and may lie lower. Thresholds of attachment aren't checked against measurements."], "members": [{"member": "e⁻ + SiCpMe3 → SiCpMe2 + CH3⁻ (X = Cp)", "ωB97M-V": 3.97, "PBE0-D3(BJ)": 3.85, "r²SCAN-D4": 3.73, "B2GP-PLYP-D3(BJ)": 3.89, "CCSD(T)": 3.87}, {"member": "e⁻ + Si(allyl)Me3 → Si(allyl)Me2 + CH3⁻ (X = allyl, allyl)", "ωB97M-V": 3.79, "PBE0-D3(BJ)": 3.7, "r²SCAN-D4": 3.6, "B2GP-PLYP-D3(BJ)": 3.88, "CCSD(T)": 3.84}, {"member": "e⁻ + SiHMe3 → SiHMe2 + CH3⁻ (X = H)", "ωB97M-V": 3.9, "PBE0-D3(BJ)": 3.81, "r²SCAN-D4": 3.7, "B2GP-PLYP-D3(BJ)": 3.84, "CCSD(T)": 3.82}, {"member": "e⁻ + SiMe4 → SiMe3 + CH3⁻ (X = Me)", "ωB97M-V": 3.97, "PBE0-D3(BJ)": 3.86, "r²SCAN-D4": 3.75, "B2GP-PLYP-D3(BJ)": 3.9, "CCSD(T)": 3.88}, {"member": "e⁻ + SiMe3Et → SiMe2Et + CH3⁻ (X = Et)", "ωB97M-V": 3.97, "PBE0-D3(BJ)": 3.86, "r²SCAN-D4": 3.75, "B2GP-PLYP-D3(BJ)": 3.9, "CCSD(T)": 3.88}, {"member": "e⁻ + SiMe3(nPr) → SiMe2(nPr) + CH3⁻ (X = nPr, propyl)", "ωB97M-V": 3.99, "PBE0-D3(BJ)": 3.87, "r²SCAN-D4": 3.76, "B2GP-PLYP-D3(BJ)": 3.92, "CCSD(T)": 3.9}, {"member": "e⁻ + SiMe3(iPr) → SiMe2(iPr) + CH3⁻ (X = iPr, isopropyl)", "ωB97M-V": 3.98, "PBE0-D3(BJ)": 3.86, "r²SCAN-D4": 3.75, "B2GP-PLYP-D3(BJ)": 3.9, "CCSD(T)": 3.88}, {"member": "e⁻ + SiMe3(nBu) → SiMe2(nBu) + CH3⁻ (X = nBu, butyl)", "ωB97M-V": 3.99, "PBE0-D3(BJ)": 3.87, "r²SCAN-D4": 3.76, "B2GP-PLYP-D3(BJ)": 3.91, "CCSD(T)": 3.9}, {"member": "e⁻ + SiMe3(iBu) → SiMe2(iBu) + CH3⁻ (X = iBu, isobutyl)", "ωB97M-V": 3.95, "PBE0-D3(BJ)": 3.82, "r²SCAN-D4": 3.71, "B2GP-PLYP-D3(BJ)": 3.86, "CCSD(T)": 3.85}, {"member": "e⁻ + SiMe3(tBu) → SiMe2(tBu) + CH3⁻ (X = tBu, tert-butyl)", "ωB97M-V": 3.98, "PBE0-D3(BJ)": 3.85, "r²SCAN-D4": 3.74, "B2GP-PLYP-D3(BJ)": 3.89, "CCSD(T)": 3.88}, {"member": "e⁻ + SiMe3(CH2tBu) → SiMe2(CH2tBu) + CH3⁻ (X = CH2tBu, neopentyl)", "ωB97M-V": 3.92, "PBE0-D3(BJ)": 3.79, "r²SCAN-D4": 3.68, "B2GP-PLYP-D3(BJ)": 3.83, "CCSD(T)": 3.83}, {"member": "e⁻ + SiMe3(CH2Ph) → SiMe2(CH2Ph) + CH3⁻ (X = CH2Ph, benzyl)", "ωB97M-V": 3.97, "PBE0-D3(BJ)": 3.85, "r²SCAN-D4": 3.73, "B2GP-PLYP-D3(BJ)": 3.89}, {"member": "e⁻ + SiMe3(CF3) → SiMe2(CF3) + CH3⁻ (X = CF3, trifluoromethyl)", "ωB97M-V": 4.04, "PBE0-D3(BJ)": 3.93, "r²SCAN-D4": 3.82, "B2GP-PLYP-D3(BJ)": 3.97, "CCSD(T)": 3.96}, {"member": "e⁻ + SiMe3(vinyl) → SiMe2(vinyl) + CH3⁻ (X = vinyl, vinyl)", "ωB97M-V": 3.89, "PBE0-D3(BJ)": 3.76, "r²SCAN-D4": 3.63, "B2GP-PLYP-D3(BJ)": 3.83, "CCSD(T)": 3.81}, {"member": "e⁻ + Si2Me6 → SiMe2(SiMe3) + CH3⁻ (X = SiMe3, trimethylsilyl)", "ωB97M-V": 3.76, "PBE0-D3(BJ)": 3.67, "r²SCAN-D4": 3.55, "B2GP-PLYP-D3(BJ)": 3.7, "CCSD(T)": 3.69}, {"member": "e⁻ + SiMe3F → SiMe2F + CH3⁻ (X = F)", "ωB97M-V": 4.07, "PBE0-D3(BJ)": 3.97, "r²SCAN-D4": 3.87, "B2GP-PLYP-D3(BJ)": 4.0, "CCSD(T)": 4.0}, {"member": "e⁻ + SiMe3Cl → SiMe2Cl + CH3⁻ (X = Cl)", "ωB97M-V": 3.98, "PBE0-D3(BJ)": 3.88, "r²SCAN-D4": 3.77, "B2GP-PLYP-D3(BJ)": 3.91, "CCSD(T)": 3.91}, {"member": "e⁻ + SiMe3Br → SiMe2Br + CH3⁻ (X = Br)", "ωB97M-V": 3.95, "PBE0-D3(BJ)": 3.85, "r²SCAN-D4": 3.73, "B2GP-PLYP-D3(BJ)": 3.88, "CCSD(T)": 3.87}, {"member": "e⁻ + SiMe3I → SiMe2I + CH3⁻ (X = I)", "ωB97M-V": 3.9, "PBE0-D3(BJ)": 3.8, "r²SCAN-D4": 3.68, "B2GP-PLYP-D3(BJ)": 3.83, "CCSD(T)": 3.82}, {"member": "e⁻ + SiMe3(NCO) → SiMe2(NCO) + CH3⁻ (X = NCO, isocyanato)", "ωB97M-V": 4.0, "PBE0-D3(BJ)": 3.89, "r²SCAN-D4": 3.78, "B2GP-PLYP-D3(BJ)": 3.94, "CCSD(T)": 3.93}, {"member": "e⁻ + SiMe3(NH2) → SiMe2(NH2) + CH3⁻ (X = NH2, amido)", "ωB97M-V": 3.92, "PBE0-D3(BJ)": 3.81, "r²SCAN-D4": 3.69, "B2GP-PLYP-D3(BJ)": 3.84, "CCSD(T)": 3.84}, {"member": "e⁻ + SiMe3(NHMe) → SiMe2(NHMe) + CH3⁻ (X = NHMe, methylamido)", "ωB97M-V": 3.91, "PBE0-D3(BJ)": 3.79, "r²SCAN-D4": 3.67, "B2GP-PLYP-D3(BJ)": 3.84, "CCSD(T)": 3.83}, {"member": "e⁻ + SiMe3(NHtBu) → SiMe2(NHtBu) + CH3⁻ (X = NHtBu, tert-butylamido)", "ωB97M-V": 3.92, "PBE0-D3(BJ)": 3.79, "r²SCAN-D4": 3.67, "B2GP-PLYP-D3(BJ)": 3.84, "CCSD(T)": 3.83}, {"member": "e⁻ + SiMe3(NMe2) → SiMe2(NMe2) + CH3⁻ (X = NMe2, dimethylamido)", "ωB97M-V": 3.89, "PBE0-D3(BJ)": 3.77, "r²SCAN-D4": 3.65, "B2GP-PLYP-D3(BJ)": 3.82, "CCSD(T)": 3.8}, {"member": "e⁻ + SiMe3(NEtMe) → SiMe2(NEtMe) + CH3⁻ (X = NEtMe, ethylmethylamido)", "ωB97M-V": 3.89, "PBE0-D3(BJ)": 3.77, "r²SCAN-D4": 3.65, "B2GP-PLYP-D3(BJ)": 3.81, "CCSD(T)": 3.8}, {"member": "e⁻ + SiMe3(NEt2) → SiMe2(NEt2) + CH3⁻ (X = NEt2, diethylamido)", "ωB97M-V": 3.9, "PBE0-D3(BJ)": 3.78, "r²SCAN-D4": 3.65, "B2GP-PLYP-D3(BJ)": 3.82, "CCSD(T)": 3.8}, {"member": "e⁻ + SiMe3(NiPr2) → SiMe2(NiPr2) + CH3⁻ (X = NiPr2, diisopropylamido)", "ωB97M-V": 3.89, "PBE0-D3(BJ)": 3.77, "r²SCAN-D4": 3.64, "B2GP-PLYP-D3(BJ)": 3.81}, {"member": "e⁻ + SiMe3(NC4H8) → SiMe2(NC4H8) + CH3⁻ (X = NC4H8, pyrrolidino)", "ωB97M-V": 3.9, "PBE0-D3(BJ)": 3.78, "r²SCAN-D4": 3.66, "B2GP-PLYP-D3(BJ)": 3.82, "CCSD(T)": 3.81}, {"member": "e⁻ + SiMe3(NHSiMe3) → SiMe2(NHSiMe3) + CH3⁻ (X = NHSiMe3, trimethylsilylamido)", "ωB97M-V": 3.96, "PBE0-D3(BJ)": 3.85, "r²SCAN-D4": 3.73, "B2GP-PLYP-D3(BJ)": 3.89, "CCSD(T)": 3.88}, {"member": "e⁻ + SiMe3(OH) → SiMe2(OH) + CH3⁻ (X = OH, hydroxo)", "ωB97M-V": 4.0, "PBE0-D3(BJ)": 3.89, "r²SCAN-D4": 3.78, "B2GP-PLYP-D3(BJ)": 3.93, "CCSD(T)": 3.93}, {"member": "e⁻ + SiMe3(OMe) → SiMe2(OMe) + CH3⁻ (X = OMe, methoxo)", "ωB97M-V": 4.01, "PBE0-D3(BJ)": 3.9, "r²SCAN-D4": 3.78, "B2GP-PLYP-D3(BJ)": 3.94, "CCSD(T)": 3.93}, {"member": "e⁻ + SiMe3(OEt) → SiMe2(OEt) + CH3⁻ (X = OEt, ethoxo)", "ωB97M-V": 4.01, "PBE0-D3(BJ)": 3.9, "r²SCAN-D4": 3.79, "B2GP-PLYP-D3(BJ)": 3.94, "CCSD(T)": 3.93}, {"member": "e⁻ + SiMe3(OiPr) → SiMe2(OiPr) + CH3⁻ (X = OiPr, isopropoxo)", "ωB97M-V": 4.01, "PBE0-D3(BJ)": 3.9, "r²SCAN-D4": 3.78, "B2GP-PLYP-D3(BJ)": 3.93, "CCSD(T)": 3.93}, {"member": "e⁻ + SiMe3(OtBu) → SiMe2(OtBu) + CH3⁻ (X = OtBu, tert-butoxo)", "ωB97M-V": 3.99, "PBE0-D3(BJ)": 3.86, "r²SCAN-D4": 3.75, "B2GP-PLYP-D3(BJ)": 3.91, "CCSD(T)": 3.9}, {"member": "e⁻ + SiMe3(OCH2CF3) → SiMe2(OCH2CF3) + CH3⁻ (X = OCH2CF3, 2,2,2-trifluoroethoxo)", "ωB97M-V": 4.03, "PBE0-D3(BJ)": 3.91, "r²SCAN-D4": 3.8, "B2GP-PLYP-D3(BJ)": 3.95}, {"member": "e⁻ + SiMe3(OPh) → SiMe2(OPh) + CH3⁻ (X = OPh, phenoxo)", "ωB97M-V": 4.03, "PBE0-D3(BJ)": 3.9, "r²SCAN-D4": 3.79, "B2GP-PLYP-D3(BJ)": 3.95}, {"member": "e⁻ + SiMe3(SH) → SiMe2(SH) + CH3⁻ (X = SH, sulfanyl)", "ωB97M-V": 3.9, "PBE0-D3(BJ)": 3.79, "r²SCAN-D4": 3.67, "B2GP-PLYP-D3(BJ)": 3.82, "CCSD(T)": 3.82}, {"member": "e⁻ + SiMe3(SMe) → SiMe2(SMe) + CH3⁻ (X = SMe, methanethiolato)", "ωB97M-V": 3.88, "PBE0-D3(BJ)": 3.77, "r²SCAN-D4": 3.65, "B2GP-PLYP-D3(BJ)": 3.81, "CCSD(T)": 3.8}, {"member": "e⁻ + SiMe3(StBu) → SiMe2(StBu) + CH3⁻ (X = StBu, tert-butanethiolato)", "ωB97M-V": 3.85, "PBE0-D3(BJ)": 3.72, "r²SCAN-D4": 3.6, "B2GP-PLYP-D3(BJ)": 3.76, "CCSD(T)": 3.76}, {"member": "e⁻ + SiMe3(O2CH) → SiMe2(O2CH) + CH3⁻ (X = O2CH, formato)", "ωB97M-V": 3.91, "PBE0-D3(BJ)": 3.9, "r²SCAN-D4": 3.78, "B2GP-PLYP-D3(BJ)": 3.96, "CCSD(T)": 3.89}, {"member": "e⁻ + SiMe3(OAc) → SiMe2(OAc) + CH3⁻ (X = OAc, acetato)", "ωB97M-V": 3.91, "PBE0-D3(BJ)": 3.88, "r²SCAN-D4": 3.75, "B2GP-PLYP-D3(BJ)": 3.94, "CCSD(T)": 3.87}, {"member": "e⁻ + SiMe3(acac) → SiMe2(acac) + CH3⁻ (X = acac, acetylacetonato)", "ωB97M-V": 1.81, "PBE0-D3(BJ)": 1.8, "r²SCAN-D4": 1.65, "B2GP-PLYP-D3(BJ)": 1.88}, {"member": "e⁻ + SiMe3(hfac) → SiMe2(hfac) + CH3⁻ (X = hfac, hexafluoroacetylacetonato)", "ωB97M-V": 1.48, "PBE0-D3(BJ)": 1.44, "r²SCAN-D4": 1.32, "B2GP-PLYP-D3(BJ)": 1.57}, {"member": "e⁻ + SiMe3(Me-amd) → SiMe2(Me-amd) + CH3⁻ (X = Me-amd, N,N'-dimethylacetamidinato)", "ωB97M-V": 3.54, "PBE0-D3(BJ)": 3.48, "r²SCAN-D4": 3.41, "B2GP-PLYP-D3(BJ)": 3.56}, {"member": "e⁻ + SiMe3(dmae) → SiMe2(dmae) + CH3⁻ (X = dmae, 2-dimethylaminoethoxo)", "ωB97M-V": 3.97, "PBE0-D3(BJ)": 3.84, "r²SCAN-D4": 3.72, "B2GP-PLYP-D3(BJ)": 3.89}, {"member": "e⁻ + SiMe3(dmp) → SiMe2(dmp) + CH3⁻ (X = dmp, 3-dimethylaminopropyl)", "ωB97M-V": 3.93, "PBE0-D3(BJ)": 3.81, "r²SCAN-D4": 3.7, "B2GP-PLYP-D3(BJ)": 3.86}], "agreement": {"margin": 0.05, "all methods": {"on_each_member's_sign": {"agree": 46, "disagree": 0}, "on_each_pair's_order": {"agree": 509, "disagree": 15, "too_close_to_tell": 511}}, "PBE0-D3(BJ) against ωB97M-V": {"on_each_member's_sign": {"agree": 46, "disagree": 0}, "on_each_pair's_order": {"agree": 557, "disagree": 1, "too_close_to_tell": 477}, "mean_difference": -0.106, "mean_absolute_difference_as_percent_of_the_mean_size": 2.8, "mean_absolute_difference_in_changes_between_members_as_percent_of_their_mean_size": 10.0}, "r²SCAN-D4 against ωB97M-V": {"on_each_member's_sign": {"agree": 46, "disagree": 0}, "on_each_pair's_order": {"agree": 564, "disagree": 1, "too_close_to_tell": 470}, "mean_difference": -0.222, "mean_absolute_difference_as_percent_of_the_mean_size": 5.8, "mean_absolute_difference_in_changes_between_members_as_percent_of_their_mean_size": 10.8}, "B2GP-PLYP-D3(BJ) against ωB97M-V": {"on_each_member's_sign": {"agree": 46, "disagree": 0}, "on_each_pair's_order": {"agree": 538, "disagree": 15, "too_close_to_tell": 482}, "mean_difference": -0.0576, "mean_absolute_difference_as_percent_of_the_mean_size": 1.9, "mean_absolute_difference_in_changes_between_members_as_percent_of_their_mean_size": 13.9}, "CCSD(T) against ωB97M-V": {"on_each_member's_sign": {"agree": 37, "disagree": 0}, "on_each_pair's_order": {"agree": 309, "disagree": 1, "too_close_to_tell": 356}, "mean_difference": -0.0781, "mean_absolute_difference_as_percent_of_the_mean_size": 2.1, "mean_absolute_difference_in_changes_between_members_as_percent_of_their_mean_size": 29.8}}}, {"quantity": "the threshold at 0 K of dissociative ionisation, in eV", "methods_and_checks": ["A threshold is the least energy that an electron has to bring for the parts at rest, with no barrier or resonance calculated, and a negative one means that the step gives out energy. Single points in PySCF, in a triple-zeta basis with diffuse functions (quadruple zeta for CCSD(T)), on ωB97X-D3(BJ) structures, with a shared spin–orbit shift and, unless the value is vertical, zero-point energy. A member may never have been made. Each ion has the lowest form that any start reached. Other isomers weren't searched for, and may lie lower. The check that follows covers only the members that are marked as within it. On 16 measured thresholds of dissociative ionisation (of halomethanes, three hydrides and three carbonyls), ωB97M-V is off by a mean of 0.25 eV (2.1%), which passes the limit of 3% that was set beforehand, as do its trends."], "members": [{"member": "e⁻ + SiCpMe3 → SiCpMe2⁺ (rearranged) + CH3 + 2 e⁻ (X = Cp)", "note": "SiCpMe2⁺ has 1 new Si–C contact at a bonding distance (1.95 Å). So this value isn't comparable with an intact ion's.", "ωB97M-V": 9.38, "PBE0-D3(BJ)": 9.23, "r²SCAN-D4": 9.1, "B2GP-PLYP-D3(BJ)": 9.31, "CCSD(T)": 9.49}, {"member": "e⁻ + Si(allyl)Me3 → Si(allyl)Me2⁺ + CH3 + 2 e⁻ (X = allyl, allyl)", "ωB97M-V": 9.7, "PBE0-D3(BJ)": 9.61, "r²SCAN-D4": 9.5, "B2GP-PLYP-D3(BJ)": 9.69, "CCSD(T)": 9.82}, {"member": "e⁻ + SiHMe3 → SiHMe2⁺ + CH3 + 2 e⁻ (X = H)", "ωB97M-V": 10.52, "PBE0-D3(BJ)": 10.51, "r²SCAN-D4": 10.4, "B2GP-PLYP-D3(BJ)": 10.45, "CCSD(T)": 10.62}, {"member": "e⁻ + SiMe4 → SiMe3⁺ + CH3 + 2 e⁻ (X = Me)", "ωB97M-V": 10.07, "PBE0-D3(BJ)": 10.03, "r²SCAN-D4": 9.92, "B2GP-PLYP-D3(BJ)": 10.01, "CCSD(T)": 10.19}, {"member": "e⁻ + SiMe3Et → SiMe2Et⁺ + CH3 + 2 e⁻ (X = Et)", "ωB97M-V": 10.0, "PBE0-D3(BJ)": 9.94, "r²SCAN-D4": 9.83, "B2GP-PLYP-D3(BJ)": 9.93, "CCSD(T)": 10.11}, {"member": "e⁻ + SiMe3(nPr) → SiMe2(nPr)⁺ + CH3 + 2 e⁻ (X = nPr, propyl)", "ωB97M-V": 9.88, "PBE0-D3(BJ)": 9.82, "r²SCAN-D4": 9.73, "B2GP-PLYP-D3(BJ)": 9.85, "CCSD(T)": 10.02}, {"member": "e⁻ + SiMe3(iPr) → SiMe2(iPr)⁺ + CH3 + 2 e⁻ (X = iPr, isopropyl)", "ωB97M-V": 9.98, "PBE0-D3(BJ)": 9.91, "r²SCAN-D4": 9.79, "B2GP-PLYP-D3(BJ)": 9.9, "CCSD(T)": 10.09}, {"member": "e⁻ + SiMe3(nBu) → SiMe2(nBu)⁺ + CH3 + 2 e⁻ (X = nBu, butyl)", "ωB97M-V": 9.64, "PBE0-D3(BJ)": 9.54, "r²SCAN-D4": 9.44, "B2GP-PLYP-D3(BJ)": 9.6, "CCSD(T)": 9.77}, {"member": "e⁻ + SiMe3(iBu) → SiMe2(iBu)⁺ + CH3 + 2 e⁻ (X = iBu, isobutyl)", "ωB97M-V": 9.78, "PBE0-D3(BJ)": 9.7, "r²SCAN-D4": 9.6, "B2GP-PLYP-D3(BJ)": 9.74, "CCSD(T)": 9.91}, {"member": "e⁻ + SiMe3(tBu) → SiMe2(tBu)⁺ + CH3 + 2 e⁻ (X = tBu, tert-butyl)", "ωB97M-V": 9.93, "PBE0-D3(BJ)": 9.86, "r²SCAN-D4": 9.74, "B2GP-PLYP-D3(BJ)": 9.86, "CCSD(T)": 10.05}, {"member": "e⁻ + SiMe3(CH2tBu) → SiMe2(CH2tBu)⁺ + CH3 + 2 e⁻ (X = CH2tBu, neopentyl)", "ωB97M-V": 9.72, "PBE0-D3(BJ)": 9.64, "r²SCAN-D4": 9.54, "B2GP-PLYP-D3(BJ)": 9.68, "CCSD(T)": 9.85}, {"member": "e⁻ + SiMe3(CH2Ph) → SiMe2(CH2Ph)⁺ (rearranged) + CH3 + 2 e⁻ (X = CH2Ph, benzyl)", "note": "SiMe2(CH2Ph)⁺ has 1 new Si–C contact at a bonding distance (2.14 Å). So this value isn't comparable with an intact ion's.", "ωB97M-V": 9.67, "PBE0-D3(BJ)": 9.59, "r²SCAN-D4": 9.47, "B2GP-PLYP-D3(BJ)": 9.62}, {"member": "e⁻ + SiMe3(CF3) → SiMe2(CF3)⁺ + CH3 + 2 e⁻ (X = CF3, trifluoromethyl)", "ωB97M-V": 11.21, "PBE0-D3(BJ)": 11.13, "r²SCAN-D4": 11.02, "B2GP-PLYP-D3(BJ)": 11.16, "CCSD(T)": 11.33}, {"member": "e⁻ + SiMe3(vinyl) → SiMe2(vinyl)⁺ + CH3 + 2 e⁻ (X = vinyl, vinyl)", "ωB97M-V": 9.94, "PBE0-D3(BJ)": 9.88, "r²SCAN-D4": 9.77, "B2GP-PLYP-D3(BJ)": 9.85, "CCSD(T)": 10.05}, {"member": "e⁻ + Si2Me6 → SiMe2(SiMe3)⁺ + CH3 + 2 e⁻ (X = SiMe3, trimethylsilyl)", "ωB97M-V": 9.74, "PBE0-D3(BJ)": 9.7, "r²SCAN-D4": 9.59, "B2GP-PLYP-D3(BJ)": 9.69, "CCSD(T)": 9.88}, {"member": "e⁻ + SiMe3F → SiMe2F⁺ + CH3 + 2 e⁻ (X = F)", "ωB97M-V": 10.72, "PBE0-D3(BJ)": 10.7, "r²SCAN-D4": 10.58, "B2GP-PLYP-D3(BJ)": 10.67, "CCSD(T)": 10.83}, {"member": "e⁻ + SiMe3Cl → SiMe2Cl⁺ + CH3 + 2 e⁻ (X = Cl)", "ωB97M-V": 10.6, "PBE0-D3(BJ)": 10.57, "r²SCAN-D4": 10.44, "B2GP-PLYP-D3(BJ)": 10.54, "CCSD(T)": 10.7}, {"member": "e⁻ + SiMe3Br → SiMe2Br⁺ + CH3 + 2 e⁻ (X = Br)", "ωB97M-V": 10.56, "PBE0-D3(BJ)": 10.5, "r²SCAN-D4": 10.37, "B2GP-PLYP-D3(BJ)": 10.48, "CCSD(T)": 10.64}, {"member": "e⁻ + SiMe3I → SiMe2I⁺ + CH3 + 2 e⁻ (X = I)", "ωB97M-V": 10.48, "PBE0-D3(BJ)": 10.4, "r²SCAN-D4": 10.26, "B2GP-PLYP-D3(BJ)": 10.36, "CCSD(T)": 10.52}, {"member": "e⁻ + SiMe3(NCO) → SiMe2(NCO)⁺ + CH3 + 2 e⁻ (X = NCO, isocyanato)", "ωB97M-V": 10.42, "PBE0-D3(BJ)": 10.39, "r²SCAN-D4": 10.26, "B2GP-PLYP-D3(BJ)": 10.37, "CCSD(T)": 10.54}, {"member": "e⁻ + SiMe3(NH2) → SiMe2(NH2)⁺ + CH3 + 2 e⁻ (X = NH2, amido)", "ωB97M-V": 9.51, "PBE0-D3(BJ)": 9.47, "r²SCAN-D4": 9.34, "B2GP-PLYP-D3(BJ)": 9.43, "CCSD(T)": 9.6}, {"member": "e⁻ + SiMe3(NHMe) → SiMe2(NHMe)⁺ + CH3 + 2 e⁻ (X = NHMe, methylamido)", "ωB97M-V": 9.35, "PBE0-D3(BJ)": 9.29, "r²SCAN-D4": 9.16, "B2GP-PLYP-D3(BJ)": 9.25, "CCSD(T)": 9.41}, {"member": "e⁻ + SiMe3(NHtBu) → SiMe2(NHtBu)⁺ + CH3 + 2 e⁻ (X = NHtBu, tert-butylamido)", "ωB97M-V": 9.25, "PBE0-D3(BJ)": 9.16, "r²SCAN-D4": 9.03, "B2GP-PLYP-D3(BJ)": 9.13, "CCSD(T)": 9.31}, {"member": "e⁻ + SiMe3(NMe2) → SiMe2(NMe2)⁺ + CH3 + 2 e⁻ (X = NMe2, dimethylamido)", "ωB97M-V": 9.25, "PBE0-D3(BJ)": 9.18, "r²SCAN-D4": 9.04, "B2GP-PLYP-D3(BJ)": 9.13, "CCSD(T)": 9.29}, {"member": "e⁻ + SiMe3(NEtMe) → SiMe2(NEtMe)⁺ + CH3 + 2 e⁻ (X = NEtMe, ethylmethylamido)", "ωB97M-V": 9.19, "PBE0-D3(BJ)": 9.12, "r²SCAN-D4": 8.98, "B2GP-PLYP-D3(BJ)": 9.07, "CCSD(T)": 9.22}, {"member": "e⁻ + SiMe3(NEt2) → SiMe2(NEt2)⁺ + CH3 + 2 e⁻ (X = NEt2, diethylamido)", "ωB97M-V": 9.14, "PBE0-D3(BJ)": 9.06, "r²SCAN-D4": 8.92, "B2GP-PLYP-D3(BJ)": 9.01, "CCSD(T)": 9.17}, {"member": "e⁻ + SiMe3(NiPr2) → SiMe2(NiPr2)⁺ + CH3 + 2 e⁻ (X = NiPr2, diisopropylamido)", "ωB97M-V": 9.03, "PBE0-D3(BJ)": 8.94, "r²SCAN-D4": 8.8, "B2GP-PLYP-D3(BJ)": 8.89}, {"member": "e⁻ + SiMe3(NC4H8) → SiMe2(NC4H8)⁺ + CH3 + 2 e⁻ (X = NC4H8, pyrrolidino)", "ωB97M-V": 9.12, "PBE0-D3(BJ)": 9.05, "r²SCAN-D4": 8.91, "B2GP-PLYP-D3(BJ)": 9.0, "CCSD(T)": 9.17}, {"member": "e⁻ + SiMe3(NHSiMe3) → SiMe2(NHSiMe3)⁺ + CH3 + 2 e⁻ (X = NHSiMe3, trimethylsilylamido)", "ωB97M-V": 9.3, "PBE0-D3(BJ)": 9.23, "r²SCAN-D4": 9.11, "B2GP-PLYP-D3(BJ)": 9.21, "CCSD(T)": 9.39}, {"member": "e⁻ + SiMe3(OH) → SiMe2(OH)⁺ + CH3 + 2 e⁻ (X = OH, hydroxo)", "ωB97M-V": 10.07, "PBE0-D3(BJ)": 10.04, "r²SCAN-D4": 9.92, "B2GP-PLYP-D3(BJ)": 10.0, "CCSD(T)": 10.17}, {"member": "e⁻ + SiMe3(OMe) → SiMe2(OMe)⁺ + CH3 + 2 e⁻ (X = OMe, methoxo)", "ωB97M-V": 9.9, "PBE0-D3(BJ)": 9.86, "r²SCAN-D4": 9.73, "B2GP-PLYP-D3(BJ)": 9.81, "CCSD(T)": 9.97}, {"member": "e⁻ + SiMe3(OEt) → SiMe2(OEt)⁺ + CH3 + 2 e⁻ (X = OEt, ethoxo)", "ωB97M-V": 9.81, "PBE0-D3(BJ)": 9.77, "r²SCAN-D4": 9.64, "B2GP-PLYP-D3(BJ)": 9.72, "CCSD(T)": 9.9}, {"member": "e⁻ + SiMe3(OiPr) → SiMe2(OiPr)⁺ + CH3 + 2 e⁻ (X = OiPr, isopropoxo)", "ωB97M-V": 9.74, "PBE0-D3(BJ)": 9.69, "r²SCAN-D4": 9.56, "B2GP-PLYP-D3(BJ)": 9.65, "CCSD(T)": 9.83}, {"member": "e⁻ + SiMe3(OtBu) → SiMe2(OtBu)⁺ + CH3 + 2 e⁻ (X = OtBu, tert-butoxo)", "ωB97M-V": 9.64, "PBE0-D3(BJ)": 9.57, "r²SCAN-D4": 9.45, "B2GP-PLYP-D3(BJ)": 9.53, "CCSD(T)": 9.72}, {"member": "e⁻ + SiMe3(OCH2CF3) → SiMe2(OCH2CF3)⁺ (rearranged) + CH3 + 2 e⁻ (X = OCH2CF3, 2,2,2-trifluoroethoxo)", "note": "SiMe2(OCH2CF3)⁺ has 1 new Si–F contact at a bonding distance (1.86 Å). So this value isn't comparable with an intact ion's.", "ωB97M-V": 9.87, "PBE0-D3(BJ)": 9.87, "r²SCAN-D4": 9.67, "B2GP-PLYP-D3(BJ)": 9.87}, {"member": "e⁻ + SiMe3(OPh) → SiMe2(OPh)⁺ + CH3 + 2 e⁻ (X = OPh, phenoxo)", "ωB97M-V": 9.98, "PBE0-D3(BJ)": 9.94, "r²SCAN-D4": 9.81, "B2GP-PLYP-D3(BJ)": 9.9}, {"member": "e⁻ + SiMe3(SH) → SiMe2(SH)⁺ + CH3 + 2 e⁻ (X = SH, sulfanyl)", "ωB97M-V": 10.1, "PBE0-D3(BJ)": 10.05, "r²SCAN-D4": 9.91, "B2GP-PLYP-D3(BJ)": 10.01, "CCSD(T)": 10.18}, {"member": "e⁻ + SiMe3(SMe) → SiMe2(SMe)⁺ + CH3 + 2 e⁻ (X = SMe, methanethiolato)", "ωB97M-V": 9.84, "PBE0-D3(BJ)": 9.77, "r²SCAN-D4": 9.62, "B2GP-PLYP-D3(BJ)": 9.75, "CCSD(T)": 9.92}, {"member": "e⁻ + SiMe3(StBu) → SiMe2(StBu)⁺ + CH3 + 2 e⁻ (X = StBu, tert-butanethiolato)", "ωB97M-V": 9.63, "PBE0-D3(BJ)": 9.52, "r²SCAN-D4": 9.38, "B2GP-PLYP-D3(BJ)": 9.51, "CCSD(T)": 9.69}, {"member": "e⁻ + SiMe3(O2CH) → SiMe2(O2CH)⁺ + CH3 + 2 e⁻ (X = O2CH, formato)", "ωB97M-V": 9.6, "PBE0-D3(BJ)": 9.57, "r²SCAN-D4": 9.46, "B2GP-PLYP-D3(BJ)": 9.61, "CCSD(T)": 9.68}, {"member": "e⁻ + SiMe3(OAc) → SiMe2(OAc)⁺ + CH3 + 2 e⁻ (X = OAc, acetato)", "ωB97M-V": 9.13, "PBE0-D3(BJ)": 9.08, "r²SCAN-D4": 8.96, "B2GP-PLYP-D3(BJ)": 9.14, "CCSD(T)": 9.24}, {"member": "e⁻ + SiMe3(acac) → SiMe2(acac)⁺ + CH3 + 2 e⁻ (X = acac, acetylacetonato)", "ωB97M-V": 7.27, "PBE0-D3(BJ)": 7.19, "r²SCAN-D4": 7.03, "B2GP-PLYP-D3(BJ)": 7.19}, {"member": "e⁻ + SiMe3(hfac) → SiMe2(hfac)⁺ + CH3 + 2 e⁻ (X = hfac, hexafluoroacetylacetonato)", "ωB97M-V": 8.6, "PBE0-D3(BJ)": 8.47, "r²SCAN-D4": 8.32, "B2GP-PLYP-D3(BJ)": 8.53}, {"member": "e⁻ + SiMe3(Me-amd) → SiMe2(Me-amd)⁺ + CH3 + 2 e⁻ (X = Me-amd, N,N'-dimethylacetamidinato)", "ωB97M-V": 7.58, "PBE0-D3(BJ)": 7.45, "r²SCAN-D4": 7.38, "B2GP-PLYP-D3(BJ)": 7.48}, {"member": "e⁻ + SiMe3(dmae) → SiMe2(dmae)⁺ (rearranged) + CH3 + 2 e⁻ (X = dmae, 2-dimethylaminoethoxo)", "note": "SiMe2(dmae)⁺ has 1 new Si–N contact at a bonding distance (1.90 Å). So this value isn't comparable with an intact ion's.", "ωB97M-V": 7.72, "PBE0-D3(BJ)": 7.66, "r²SCAN-D4": 7.56, "B2GP-PLYP-D3(BJ)": 7.6}, {"member": "e⁻ + SiMe3(dmp) → SiMe2(dmp)⁺ (rearranged) + CH3 + 2 e⁻ (X = dmp, 3-dimethylaminopropyl)", "note": "SiMe2(dmp)⁺ has 1 new Si–N contact at a bonding distance (1.90 Å). So this value isn't comparable with an intact ion's.", "ωB97M-V": 7.48, "PBE0-D3(BJ)": 7.44, "r²SCAN-D4": 7.35, "B2GP-PLYP-D3(BJ)": 7.38}], "agreement": {"margin": 0.05, "all methods": {"on_each_member's_sign": {"agree": 46, "disagree": 0}, "on_each_pair's_order": {"agree": 948, "disagree": 3, "too_close_to_tell": 84}}, "PBE0-D3(BJ) against ωB97M-V": {"on_each_member's_sign": {"agree": 46, "disagree": 0}, "on_each_pair's_order": {"agree": 968, "disagree": 0, "too_close_to_tell": 67}, "mean_difference": -0.0641, "mean_absolute_difference_as_percent_of_the_mean_size": 0.7, "mean_absolute_difference_in_changes_between_members_as_percent_of_their_mean_size": 4.0}, "r²SCAN-D4 against ωB97M-V": {"on_each_member's_sign": {"agree": 46, "disagree": 0}, "on_each_pair's_order": {"agree": 968, "disagree": 0, "too_close_to_tell": 67}, "mean_difference": -0.188, "mean_absolute_difference_as_percent_of_the_mean_size": 2.0, "mean_absolute_difference_in_changes_between_members_as_percent_of_their_mean_size": 4.6}, "B2GP-PLYP-D3(BJ) against ωB97M-V": {"on_each_member's_sign": {"agree": 46, "disagree": 0}, "on_each_pair's_order": {"agree": 963, "disagree": 1, "too_close_to_tell": 71}, "mean_difference": -0.0757, "mean_absolute_difference_as_percent_of_the_mean_size": 0.8, "mean_absolute_difference_in_changes_between_members_as_percent_of_their_mean_size": 4.8}, "CCSD(T) against ωB97M-V": {"on_each_member's_sign": {"agree": 37, "disagree": 0}, "on_each_pair's_order": {"agree": 615, "disagree": 0, "too_close_to_tell": 51}, "mean_difference": 0.0927, "mean_absolute_difference_as_percent_of_the_mean_size": 0.9, "mean_absolute_difference_in_changes_between_members_as_percent_of_their_mean_size": 6.3}}}, {"quantity": "the threshold at 0 K of dissociative attachment, with the electron on what remains, in eV", "methods_and_checks": ["A threshold is the least energy that an electron has to bring for the parts at rest, with no barrier or resonance calculated, and a negative one means that the step gives out energy. Single points in PySCF, in a triple-zeta basis with diffuse functions (quadruple zeta for CCSD(T)), on ωB97X-D3(BJ) structures, with a shared spin–orbit shift and, unless the value is vertical, zero-point energy. A member may never have been made. Each ion has the lowest form that any start reached. Other isomers weren't searched for, and may lie lower. Thresholds of attachment aren't checked against measurements."], "members": [{"member": "e⁻ + SiCpMe3 → SiCpMe2⁻ + CH3 (X = Cp)", "ωB97M-V": 2.69, "PBE0-D3(BJ)": 2.63, "r²SCAN-D4": 2.47, "B2GP-PLYP-D3(BJ)": 2.63, "CCSD(T)": 2.62}, {"member": "e⁻ + Si(allyl)Me3 → Si(allyl)Me2⁻ (rearranged) + CH3 (X = allyl, allyl)", "note": "Si(allyl)Me2⁻ has 2 stretched or broken Si–C bonds (2.93, 3.85 Å). So this value isn't comparable with an intact ion's.", "ωB97M-V": 2.9, "PBE0-D3(BJ)": 2.84, "r²SCAN-D4": 2.68, "B2GP-PLYP-D3(BJ)": 2.86, "CCSD(T)": 2.82}, {"member": "e⁻ + SiHMe3 → SiHMe2⁻ + CH3 (X = H)", "ωB97M-V": 2.95, "PBE0-D3(BJ)": 2.93, "r²SCAN-D4": 2.79, "B2GP-PLYP-D3(BJ)": 2.96, "CCSD(T)": 2.9}, {"member": "e⁻ + SiMe4 → SiMe3⁻ + CH3 (X = Me)", "ωB97M-V": 3.1, "PBE0-D3(BJ)": 3.07, "r²SCAN-D4": 2.94, "B2GP-PLYP-D3(BJ)": 3.08, "CCSD(T)": 3.02}, {"member": "e⁻ + SiMe3Et → SiMe2Et⁻ + CH3 (X = Et)", "ωB97M-V": 3.05, "PBE0-D3(BJ)": 3.02, "r²SCAN-D4": 2.87, "B2GP-PLYP-D3(BJ)": 3.02, "CCSD(T)": 2.96}, {"member": "e⁻ + SiMe3(nPr) → SiMe2(nPr)⁻ + CH3 (X = nPr, propyl)", "ωB97M-V": 3.02, "PBE0-D3(BJ)": 3.0, "r²SCAN-D4": 2.85, "B2GP-PLYP-D3(BJ)": 3.0, "CCSD(T)": 2.94}, {"member": "e⁻ + SiMe3(iPr) → SiMe2(iPr)⁻ + CH3 (X = iPr, isopropyl)", "ωB97M-V": 2.98, "PBE0-D3(BJ)": 2.95, "r²SCAN-D4": 2.79, "B2GP-PLYP-D3(BJ)": 2.95, "CCSD(T)": 2.89}, {"member": "e⁻ + SiMe3(nBu) → SiMe2(nBu)⁻ + CH3 (X = nBu, butyl)", "ωB97M-V": 3.03, "PBE0-D3(BJ)": 3.0, "r²SCAN-D4": 2.86, "B2GP-PLYP-D3(BJ)": 3.01, "CCSD(T)": 2.95}, {"member": "e⁻ + SiMe3(iBu) → SiMe2(iBu)⁻ + CH3 (X = iBu, isobutyl)", "ωB97M-V": 2.98, "PBE0-D3(BJ)": 2.94, "r²SCAN-D4": 2.79, "B2GP-PLYP-D3(BJ)": 2.95, "CCSD(T)": 2.89}, {"member": "e⁻ + SiMe3(tBu) → SiMe2(tBu)⁻ + CH3 (X = tBu, tert-butyl)", "ωB97M-V": 2.97, "PBE0-D3(BJ)": 2.94, "r²SCAN-D4": 2.79, "B2GP-PLYP-D3(BJ)": 2.94, "CCSD(T)": 2.88}, {"member": "e⁻ + SiMe3(CH2tBu) → SiMe2(CH2tBu)⁻ + CH3 (X = CH2tBu, neopentyl)", "ωB97M-V": 2.91, "PBE0-D3(BJ)": 2.87, "r²SCAN-D4": 2.72, "B2GP-PLYP-D3(BJ)": 2.88, "CCSD(T)": 2.82}, {"member": "e⁻ + SiMe3(CH2Ph) → SiMe2(CH2Ph)⁻ + CH3 (X = CH2Ph, benzyl)", "ωB97M-V": 2.82, "PBE0-D3(BJ)": 2.75, "r²SCAN-D4": 2.57, "B2GP-PLYP-D3(BJ)": 2.77}, {"member": "e⁻ + SiMe3(CF3) → SiMe2(CF3)⁻ + CH3 (X = CF3, trifluoromethyl)", "ωB97M-V": 2.28, "PBE0-D3(BJ)": 2.3, "r²SCAN-D4": 2.15, "B2GP-PLYP-D3(BJ)": 2.28, "CCSD(T)": 2.22}, {"member": "e⁻ + SiMe3(vinyl) → SiMe2(vinyl)⁻ + CH3 (X = vinyl, vinyl)", "ωB97M-V": 2.89, "PBE0-D3(BJ)": 2.82, "r²SCAN-D4": 2.65, "B2GP-PLYP-D3(BJ)": 2.85, "CCSD(T)": 2.81}, {"member": "e⁻ + Si2Me6 → SiMe2(SiMe3)⁻ + CH3 (X = SiMe3, trimethylsilyl)", "ωB97M-V": 2.62, "PBE0-D3(BJ)": 2.62, "r²SCAN-D4": 2.46, "B2GP-PLYP-D3(BJ)": 2.61, "CCSD(T)": 2.55}, {"member": "e⁻ + SiMe3F → SiMe2F⁻ + CH3 (X = F)", "ωB97M-V": 2.9, "PBE0-D3(BJ)": 2.89, "r²SCAN-D4": 2.79, "B2GP-PLYP-D3(BJ)": 2.9, "CCSD(T)": 2.87}, {"member": "e⁻ + SiMe3Cl → SiMe2Cl⁻ + CH3 (X = Cl)", "ωB97M-V": 2.44, "PBE0-D3(BJ)": 2.44, "r²SCAN-D4": 2.33, "B2GP-PLYP-D3(BJ)": 2.43, "CCSD(T)": 2.4}, {"member": "e⁻ + SiMe3Br → SiMe2Br⁻ + CH3 (X = Br)", "ωB97M-V": 2.27, "PBE0-D3(BJ)": 2.27, "r²SCAN-D4": 2.16, "B2GP-PLYP-D3(BJ)": 2.26, "CCSD(T)": 2.22}, {"member": "e⁻ + SiMe3I → SiMe2I⁻ + CH3 (X = I)", "ωB97M-V": 2.05, "PBE0-D3(BJ)": 2.07, "r²SCAN-D4": 1.94, "B2GP-PLYP-D3(BJ)": 2.05, "CCSD(T)": 2.01}, {"member": "e⁻ + SiMe3(NCO) → SiMe2(NCO)⁻ + CH3 (X = NCO, isocyanato)", "ωB97M-V": 2.46, "PBE0-D3(BJ)": 2.45, "r²SCAN-D4": 2.34, "B2GP-PLYP-D3(BJ)": 2.44, "CCSD(T)": 2.39}, {"member": "e⁻ + SiMe3(NH2) → SiMe2(NH2)⁻ + CH3 (X = NH2, amido)", "ωB97M-V": 3.14, "PBE0-D3(BJ)": 3.11, "r²SCAN-D4": 2.99, "B2GP-PLYP-D3(BJ)": 3.12, "CCSD(T)": 3.07}, {"member": "e⁻ + SiMe3(NHMe) → SiMe2(NHMe)⁻ + CH3 (X = NHMe, methylamido)", "ωB97M-V": 3.13, "PBE0-D3(BJ)": 3.11, "r²SCAN-D4": 2.97, "B2GP-PLYP-D3(BJ)": 3.12, "CCSD(T)": 3.06}, {"member": "e⁻ + SiMe3(NHtBu) → SiMe2(NHtBu)⁻ + CH3 (X = NHtBu, tert-butylamido)", "ωB97M-V": 3.04, "PBE0-D3(BJ)": 3.0, "r²SCAN-D4": 2.85, "B2GP-PLYP-D3(BJ)": 3.02, "CCSD(T)": 2.96}, {"member": "e⁻ + SiMe3(NMe2) → SiMe2(NMe2)⁻ + CH3 (X = NMe2, dimethylamido)", "ωB97M-V": 3.03, "PBE0-D3(BJ)": 3.0, "r²SCAN-D4": 2.86, "B2GP-PLYP-D3(BJ)": 3.02, "CCSD(T)": 2.97}, {"member": "e⁻ + SiMe3(NEtMe) → SiMe2(NEtMe)⁻ + CH3 (X = NEtMe, ethylmethylamido)", "ωB97M-V": 3.01, "PBE0-D3(BJ)": 2.98, "r²SCAN-D4": 2.84, "B2GP-PLYP-D3(BJ)": 3.0, "CCSD(T)": 2.94}, {"member": "e⁻ + SiMe3(NEt2) → SiMe2(NEt2)⁻ + CH3 (X = NEt2, diethylamido)", "ωB97M-V": 3.01, "PBE0-D3(BJ)": 2.97, "r²SCAN-D4": 2.83, "B2GP-PLYP-D3(BJ)": 2.99, "CCSD(T)": 2.93}, {"member": "e⁻ + SiMe3(NiPr2) → SiMe2(NiPr2)⁻ + CH3 (X = NiPr2, diisopropylamido)", "ωB97M-V": 2.93, "PBE0-D3(BJ)": 2.88, "r²SCAN-D4": 2.73, "B2GP-PLYP-D3(BJ)": 2.9}, {"member": "e⁻ + SiMe3(NC4H8) → SiMe2(NC4H8)⁻ + CH3 (X = NC4H8, pyrrolidino)", "ωB97M-V": 3.03, "PBE0-D3(BJ)": 3.0, "r²SCAN-D4": 2.86, "B2GP-PLYP-D3(BJ)": 3.01, "CCSD(T)": 2.95}, {"member": "e⁻ + SiMe3(NHSiMe3) → SiMe2(NHSiMe3)⁻ + CH3 (X = NHSiMe3, trimethylsilylamido)", "ωB97M-V": 2.93, "PBE0-D3(BJ)": 2.9, "r²SCAN-D4": 2.76, "B2GP-PLYP-D3(BJ)": 2.91, "CCSD(T)": 2.84}, {"member": "e⁻ + SiMe3(OH) → SiMe2(OH)⁻ + CH3 (X = OH, hydroxo)", "ωB97M-V": 3.05, "PBE0-D3(BJ)": 3.04, "r²SCAN-D4": 2.92, "B2GP-PLYP-D3(BJ)": 3.04, "CCSD(T)": 3.0}, {"member": "e⁻ + SiMe3(OMe) → SiMe2(OMe)⁻ + CH3 (X = OMe, methoxo)", "ωB97M-V": 3.03, "PBE0-D3(BJ)": 3.0, "r²SCAN-D4": 2.87, "B2GP-PLYP-D3(BJ)": 3.03, "CCSD(T)": 2.98}, {"member": "e⁻ + SiMe3(OEt) → SiMe2(OEt)⁻ + CH3 (X = OEt, ethoxo)", "ωB97M-V": 3.02, "PBE0-D3(BJ)": 2.99, "r²SCAN-D4": 2.86, "B2GP-PLYP-D3(BJ)": 3.02, "CCSD(T)": 2.97}, {"member": "e⁻ + SiMe3(OiPr) → SiMe2(OiPr)⁻ + CH3 (X = OiPr, isopropoxo)", "ωB97M-V": 3.0, "PBE0-D3(BJ)": 2.97, "r²SCAN-D4": 2.84, "B2GP-PLYP-D3(BJ)": 2.99, "CCSD(T)": 2.94}, {"member": "e⁻ + SiMe3(OtBu) → SiMe2(OtBu)⁻ + CH3 (X = OtBu, tert-butoxo)", "ωB97M-V": 2.99, "PBE0-D3(BJ)": 2.95, "r²SCAN-D4": 2.82, "B2GP-PLYP-D3(BJ)": 2.98, "CCSD(T)": 2.93}, {"member": "e⁻ + SiMe3(OCH2CF3) → SiMe2(OCH2CF3)⁻ + CH3 (X = OCH2CF3, 2,2,2-trifluoroethoxo)", "ωB97M-V": 2.63, "PBE0-D3(BJ)": 2.6, "r²SCAN-D4": 2.49, "B2GP-PLYP-D3(BJ)": 2.62}, {"member": "e⁻ + SiMe3(OPh) → SiMe2(OPh)⁻ + CH3 (X = OPh, phenoxo)", "ωB97M-V": 2.65, "PBE0-D3(BJ)": 2.59, "r²SCAN-D4": 2.45, "B2GP-PLYP-D3(BJ)": 2.63}, {"member": "e⁻ + SiMe3(SH) → SiMe2(SH)⁻ + CH3 (X = SH, sulfanyl)", "ωB97M-V": 2.47, "PBE0-D3(BJ)": 2.46, "r²SCAN-D4": 2.33, "B2GP-PLYP-D3(BJ)": 2.46, "CCSD(T)": 2.42}, {"member": "e⁻ + SiMe3(SMe) → SiMe2(SMe)⁻ + CH3 (X = SMe, methanethiolato)", "ωB97M-V": 2.56, "PBE0-D3(BJ)": 2.54, "r²SCAN-D4": 2.41, "B2GP-PLYP-D3(BJ)": 2.54, "CCSD(T)": 2.49}, {"member": "e⁻ + SiMe3(StBu) → SiMe2(StBu)⁻ + CH3 (X = StBu, tert-butanethiolato)", "ωB97M-V": 2.41, "PBE0-D3(BJ)": 2.38, "r²SCAN-D4": 2.25, "B2GP-PLYP-D3(BJ)": 2.39, "CCSD(T)": 2.35}, {"member": "e⁻ + SiMe3(O2CH) → SiMe2(O2CH)⁻ (rearranged) + CH3 (X = O2CH, formato)", "note": "SiMe2(O2CH)⁻ has 1 stretched or broken Si–O bond (3.92 Å). So this value isn't comparable with an intact ion's.", "ωB97M-V": 2.49, "PBE0-D3(BJ)": 2.45, "r²SCAN-D4": 2.35, "B2GP-PLYP-D3(BJ)": 2.48, "CCSD(T)": 2.45}, {"member": "e⁻ + SiMe3(OAc) → SiMe2(OAc)⁻ (rearranged) + CH3 (X = OAc, acetato)", "note": "SiMe2(OAc)⁻ has 1 stretched or broken Si–O bond (3.96 Å). So this value isn't comparable with an intact ion's.", "ωB97M-V": 2.67, "PBE0-D3(BJ)": 2.62, "r²SCAN-D4": 2.52, "B2GP-PLYP-D3(BJ)": 2.66, "CCSD(T)": 2.63}, {"member": "e⁻ + SiMe3(acac) → SiMe2(acac)⁻ (rearranged) + CH3 (X = acac, acetylacetonato)", "note": "SiMe2(acac)⁻ has 1 new Si–C contact at a bonding distance (1.91 Å). So this value isn't comparable with an intact ion's.", "ωB97M-V": 1.85, "PBE0-D3(BJ)": 1.86, "r²SCAN-D4": 1.68, "B2GP-PLYP-D3(BJ)": 1.85}, {"member": "e⁻ + SiMe3(hfac) → SiMe2(hfac)⁻ + CH3 (X = hfac, hexafluoroacetylacetonato)", "ωB97M-V": -0.16, "PBE0-D3(BJ)": -0.2, "r²SCAN-D4": -0.41, "B2GP-PLYP-D3(BJ)": -0.22}, {"member": "e⁻ + SiMe3(Me-amd) → SiMe2(Me-amd)⁻ (rearranged) + CH3 (X = Me-amd, N,N'-dimethylacetamidinato)", "note": "SiMe2(Me-amd)⁻ has 1 stretched or broken Si–N bond (4.13 Å). So this value isn't comparable with an intact ion's.", "ωB97M-V": 2.78, "PBE0-D3(BJ)": 2.73, "r²SCAN-D4": 2.59, "B2GP-PLYP-D3(BJ)": 2.75}, {"member": "e⁻ + SiMe3(dmae) → SiMe2(dmae)⁻ + CH3 (X = dmae, 2-dimethylaminoethoxo)", "ωB97M-V": 2.99, "PBE0-D3(BJ)": 2.96, "r²SCAN-D4": 2.82, "B2GP-PLYP-D3(BJ)": 2.99}, {"member": "e⁻ + SiMe3(dmp) → SiMe2(dmp)⁻ + CH3 (X = dmp, 3-dimethylaminopropyl)", "ωB97M-V": 3.01, "PBE0-D3(BJ)": 2.97, "r²SCAN-D4": 2.82, "B2GP-PLYP-D3(BJ)": 2.98}], "agreement": {"margin": 0.05, "all methods": {"on_each_member's_sign": {"agree": 46, "disagree": 0}, "on_each_pair's_order": {"agree": 814, "disagree": 0, "too_close_to_tell": 221}}, "PBE0-D3(BJ) against ωB97M-V": {"on_each_member's_sign": {"agree": 46, "disagree": 0}, "on_each_pair's_order": {"agree": 834, "disagree": 0, "too_close_to_tell": 201}, "mean_difference": -0.0291, "mean_absolute_difference_as_percent_of_the_mean_size": 1.1, "mean_absolute_difference_in_changes_between_members_as_percent_of_their_mean_size": 5.2}, "r²SCAN-D4 against ωB97M-V": {"on_each_member's_sign": {"agree": 46, "disagree": 0}, "on_each_pair's_order": {"agree": 824, "disagree": 0, "too_close_to_tell": 211}, "mean_difference": -0.169, "mean_absolute_difference_as_percent_of_the_mean_size": 6.1, "mean_absolute_difference_in_changes_between_members_as_percent_of_their_mean_size": 8.7}, "B2GP-PLYP-D3(BJ) against ωB97M-V": {"on_each_member's_sign": {"agree": 46, "disagree": 0}, "on_each_pair's_order": {"agree": 829, "disagree": 0, "too_close_to_tell": 206}, "mean_difference": -0.0185, "mean_absolute_difference_as_percent_of_the_mean_size": 0.7, "mean_absolute_difference_in_changes_between_members_as_percent_of_their_mean_size": 3.9}, "CCSD(T) against ωB97M-V": {"on_each_member's_sign": {"agree": 37, "disagree": 0}, "on_each_pair's_order": {"agree": 510, "disagree": 0, "too_close_to_tell": 156}, "mean_difference": -0.0665, "mean_absolute_difference_as_percent_of_the_mean_size": 2.4, "mean_absolute_difference_in_changes_between_members_as_percent_of_their_mean_size": 6.5}}}]}